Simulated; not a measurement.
{"formula": "YPSe3S", "space_group": "P-1", "property": "surface energy and band edges", "of": {"face": "(0 1 0)", "termination": "half a plane of S, with Y at 1.43 Å beneath it as cut"}, "method": {"name": "r²SCAN+rVV10 on a slab, with HSE06 for the band edges that are marked so", "program": "dft", "known_error": "In our tests on ten faces, ionisation energies were on average 0.4 eV off in HSE06 and 0.8 in r²SCAN, and up to 1.1 and 1.7 too low (MgO), and seven faces' affinities 0.3 and 0.4 eV off on average, and up to 0.9 and 1.2; the surface energy is untested."}, "notes": ["The band edges are the crystal's own, and leave out the face's states in the gap.", "Layers, chains or molecules can stay where the learned potential left them, with forces under the limit, so the outer atoms' moves are unsure.", "The cut leaves half of one plane on each side, and a face that ends in a whole plane can have very different values.", "The cut breaks 4.3 Y–S (2.81 Å) and 4.3 Y–Se (3.08 Å) bonds per nm², for the two new faces together.", "The slab is bare and stoichiometric. A learned potential (PET-OMat) chose its cut and starting positions, from which r²SCAN+rVV10 relaxed it, with its middle held. A reconstruction may have been missed.", "The remaining notes are on the crystal's structure and ground state.", "The gap in r²SCAN+rVV10 is typically 20 to 30% too narrow, by our tests."], "caution": "Some of these results are doubtful; see the notes after them.", "structure": {"cell": {"a": 6.57, "b": 6.746, "c": 7.033, "alpha": 87.66, "beta": 87.79, "gamma": 84.62}, "sites": [["Y", "2i", 0.2059, 0.2075, 0.0619], ["P", "2i", 0.2987, 0.7579, 0.7956], ["Se", "2i", 0.104, 0.5129, 0.7518], ["Se", "2i", 0.3791, 0.7676, 0.1005], ["Se", "2i", 0.4315, 0.2573, 0.3902], ["S", "2i", 0.0945, 0.0055, 0.7461]], "relaxed_in": "r²SCAN+rVV10", "starting_structure": "a calculated one from the Open Quantum Materials Database", "slab": {"atoms": 36, "thickness_A": 20.1, "surface_cell": {"a": 6.57, "b": 7.03, "gamma": 92.2}}}, "values": {"surface_energy_J_per_m2": 0.3, "ionisation_energy_eV": 6.24, "electron_affinity_eV": 4.63, "ionisation_energy_hse06_eV": 6.58, "electron_affinity_hse06_eV": 4.41, "gap_at_face_eV": 1.51, "filled_surface_states_above_valence_top_eV": 0.1, "tensile_surface_stress_averaged_over_directions_N_per_m": -0.2, "outer_atoms_move_out_from_slab_middle_A": {"S": -0.31}}, "ground_state": {"method": "r²SCAN+rVV10", "program": "dft", "energy_above_hull_meV_per_atom": 1, "magnetic_order": "none"}, "notes_on_the_results": {"notes": ["Relaxing moves S atoms by up to 1.4 Å, so the values are of a face that has rearranged, and may no longer end as it was cut.", "The surface stress isn't converged with thickness: a thinner slab gives -0.5 N/m.", "Another cut of this face gives 0.26 J/m²."]}, "run_times": {"this_property": ["The learned potential PET-OMat, first guess at the structure, which DFT may not use (12 atoms): 14 s on 4 vCPUs (AMD EPYC).", "The learned potential PET-OMat, screening and relaxations of candidate slabs, 3 runs (at most 128 atoms): from 56 s (1 face) to 5.4 min (15 faces) on 16 vCPUs (AMD EPYC), summing to 7.4 min.", "r²SCAN+rVV10 relaxation in a fixed cell, 10 runs (cell with vacuum): from 22 s (24 atoms, 9 k-points, 5 steps) to 47 s (60 atoms, 6 k-points, 5 steps) on 16 vCPUs, summing to 5.1 min.", "r²SCAN+rVV10 single point, 13 runs: from 7 s (12 atoms, 60 k-points) to 46 s (60 atoms, 12 k-points, cell with vacuum) on 16 vCPUs, summing to 4.4 min.", "r²SCAN+rVV10 single point, 5 runs: from 14 s (12 atoms, 48 k-points) to 22 s (24 atoms, 4 k-points, cell with vacuum) on 4 vCPUs (AMD EPYC), summing to 95 s.", "r²SCAN+rVV10 single point with band energies, 5 runs (12 k-points, cell with vacuum): from 33 s (36 atoms, bands at 20 k-points) to 80 s (60 atoms, bands at 17 k-points) on 16 vCPUs (AMD EPYC), summing to 4.6 min.", "r²SCAN+rVV10 single point with band energies, 2 runs (12 atoms, bands at 1 k-point): 9 s (24 k-points) and 13 s (36 k-points) on 4 vCPUs (AMD EPYC).", "HSE06 single point with band energies (12 atoms, 36 k-points, bands at 5 k-points): 31 s on 16 vCPUs (AMD EPYC).", "HSE06 single point, 5 runs (4 k-points, cell with vacuum): from 21 s (24 atoms) to 69 s (36 atoms) on 16 vCPUs (AMD EPYC), summing to 3.2 min.", "Together these used 6.9 vCPU-hours.", "These runs were for 5 cuts of its faces together."]}}